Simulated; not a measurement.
{"formula": "(NH4)2CO3·H2O", "space_group": "Pnma", "property": "Bader charges", "method": {"name": "r²SCAN+rVV10, with Bader's analysis of the density", "program": "our DFT code", "known_error": "In our tests on over 100 crystals, our DFT code's and VASP's mean charges of an element differed by 0.01 e in the median, and by about 0.3 e at most, in perchlorates, where our DFT code's match a calculation with all the electrons."}, "notes": ["Sites are numbered by element in the order of the structure's list, and are given only where an element's atoms differ by 0.05 e or more.", "A Bader charge is not an oxidation state: in a salt it's usually smaller, and in an alloy it also counts how the atoms share the space.", "Our own script averages the atoms' charges, and gives any maximum of the density on a bond between two like atoms of a non-metal or metalloid to those atoms.", "The remaining notes are on the crystal's structure and ground state.", "In a crystal of molecules, the gap in r²SCAN+rVV10 was typically 35 to 45% narrower than by G₀W₀ in our tests."], "values": {"mean_charges_e": {"C": 2.34, "H": 0.53, "O": -1.29, "N": -1.25}, "charges_of_unlike_sites_e": {"H1": 0.51, "H2": 0.52, "H3": 0.52, "H4": 0.53, "H5": 0.51, "H6": 0.62, "H7": 0.5, "O1": -1.25, "O2": -1.3, "O3": -1.31, "O4": -1.31}, "mean_basin_volumes_Å3": {"C": 3.6, "H": 2.3, "O": 17.6, "N": 17.3}}, "structure": {"cell": {"a": 11.826, "b": 4.382, "c": 11.087}, "sites": [["C", "4c", 0.2019, 0.25, 0.1201], ["H", "4c", 0.3046, 0.25, 0.9211], ["H", "4c", 0.3576, 0.25, 0.2983], ["H", "4c", 0.4487, 0.25, 0.9055], ["H", "4c", 0.4897, 0.25, 0.3578], ["H", "8d", 0.1181, 0.5593, 0.9293], ["H", "8d", 0.1266, 0.0717, 0.584], ["H", "8d", 0.1323, 0.5568, 0.3067], ["O", "4c", 0.0914, 0.25, 0.5459], ["O", "4c", 0.1231, 0.25, 0.2], ["O", "4c", 0.1768, 0.25, 1.0069], ["O", "4c", 0.3066, 0.25, 0.1524], ["N", "4c", 0.3715, 0.25, 0.8603], ["N", "4c", 0.4033, 0.25, 0.379]], "relaxed_in": "r²SCAN+rVV10", "starting_structure": "a calculated one from the Materials Cloud three-dimensional crystals database, as copied in the data set Massive Atomic Diversity"}, "ground_state": {"method": "r²SCAN+rVV10", "program": "our DFT code", "energy_above_hull_meV_per_atom": 0, "magnetic_order": "none"}, "notes_on_the_results": {"notes": ["The basins leave out 8% of the cell, where the density is under 0.001 electrons per bohr³."]}, "run_times": {"this_property": ["Our DFT code, r²SCAN+rVV10 single point with Bader charges (68 atoms, 84 k-points): 24 s on 16 vCPUs (AMD EPYC)."]}}